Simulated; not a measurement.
{"formula": "Ra2CmOsO6", "space_group": "Fm-3m", "property": "refractive index and optical absorption", "method": {"name": "r²SCAN by independent particles, moved to HSE06's gap, without excitons, local fields, phonons or spin–orbit coupling", "program": "dft", "known_error": "We have no test on magnets, and in our tests on 54 other crystals with direct gaps over 1.2 eV, it missed the refractive index measured below the gap by 3% on average."}, "notes": ["Spin–orbit coupling, which is left out, may change the gap and this spectrum.", "The onsets share the error of HSE06's gap. We have no test on such magnets, and in our tests on four magnetic dioxides of actinides HSE06 missed the measured gap by 0.3 eV on average.", "The remaining notes are on the crystal's structure and ground state.", "Nearly all the compounds of Cm and Ra from which the hull is built are copies of like elements' compounds, so a missing competing phase is likelier than usual.", "With spin–orbit coupling a gap in r²SCAN is usually too narrow, so it needn't be nearer the real one than the gap without.", "The magnetic orders were compared without spin–orbit coupling, which is strong on Os, and can change which is lowest.", "r²SCAN can choose the wrong magnetic order, or give one to a crystal that really has none."], "caution": "Some of these results are doubtful; see the notes after them.", "structure": {"cell": {"a": 8.564}, "sites": [["Ra", "8c", 0.25, 0.25, 0.25], ["Cm", "4a", 0, 0, 0], ["Os", "4b", 0.5, 0.5, 0.5], ["O", "24e", 0.2691, 0, 0]], "relaxed_in": "r²SCAN", "starting_structure": "a guess, made by putting other elements into another crystal's structure, with its cell estimated from like compounds, by learned potentials and a fit to DFT's volumes"}, "values": {"refractive_index_at_long_wavelengths": 2.28, "electronic_permittivity": 5.19, "refractive_index_at_589_nm": 2.44, "abbe_number": null, "onset_of_direct_absorption_at_1_per_μm_eV": 2.54, "onset_above_band_gap_eV": 0.78, "onset_of_direct_absorption_at_10_per_μm_eV": 2.68, "direct_absorption_at_589_nm_per_μm": 0, "efficiency_of_an_ideal_solar_cell_0.5_μm_thick_by_direct_absorption_percent": 7.5}, "ground_state": {"method": "r²SCAN", "program": "dft", "energy_above_hull_meV_per_atom": 0, "magnetic_order": "ferrimagnetic"}, "notes_on_the_results": {"notes": ["Every transition is moved up by 1.30 eV, which makes the least direct gap 2.54 eV, as in HSE06. The band gap in HSE06 is 1.76 eV, and without a phonon or the flip of a spin nothing is absorbed between the two.", "The transition across r²SCAN's least direct gap, at X, is allowed: its Kane energy 2|p|²/m is 1.10 eV, as a mean over polarisations. That is summed over the 2 transitions within about 0.03 eV of the lowest.", "Up to 10 eV, the mean ε₂, smoothed by 0.1 eV, has 5 peaks, of which the lowest in energy and the most prominent are 2.2 at 2.8 eV, 2.4 at 4.4 eV, 4.0 at 5.4 eV and 4.9 at 7.4 eV.", "The index rises by 0.4079 from 656 to 486 nm, for an Abbe number of 3.5, which doesn't count, since the crystal absorbs at or near those wavelengths.", "Sunlight (AM1.5G) offers 20.7 mA/cm² above the band gap of 1.76 eV, of which a film 500 nm thick on a mirror, with no reflection at its front, absorbs 5.7 by direct transitions. With only the radiative loss of a perfect absorber with that gap, a film's efficiency would be 7.5%. That is as uncertain as the absorption near the edge.", "The shift exceeds the gap that it corrects, so the strength of the absorption near the edge is uncertain. Where that absorption is strong, the index is uncertain too, even at long wavelengths. In a magnet one shift for all transitions is crude, and those within an ion's own shell, which colour many such crystals, are missing. With Cm, spin–orbit coupling could lower the edge by anything from almost nothing to about 1.2 eV, and no value from this spectrum is corrected for that. r²SCAN misplaces the f levels of Cm, so the transitions from or to them are unreliable.", "The remaining notes are on the crystal's structure and ground state.", "Without a U, the gap in r²SCAN of a compound with moments on an open d shell can be several times too narrow."]}, "run_times": {"this_property": ["HSE06 single point (10 atoms, 4×4×4 k-mesh, spin-polarised): 67 s on 16 vCPUs (Intel Xeon).", "r²SCAN single point with independent-particle optics, 2 runs (10 atoms, 6×6×6 k-mesh, spin-polarised): 58 s (1 k-point for the optics, 41 empty bands) and 4.6 min (60 empty bands, k·p interpolation between the k-points) on 4 vCPUs (Intel Xeon).", "Together these used 40 vCPU-minutes."]}}